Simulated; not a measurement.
{"formula": "ZnInF4", "space_group": "P1", "property": "relaxed structure and formation energy", "method": {"name": "r²SCAN", "program": "dft", "known_error": "On oxides and halides in our tests, it missed measured formation enthalpies by 0.07 eV per atom and volumes by 1% on average. Its competing phases and elements may have used any of our builds. Put on one zero, their energies agreed within 0.13 meV per atom in nine of ten, but about one magnetic run in fifty ended in another state."}, "notes": ["A learned potential took the relaxation's first steps, and DFT finished it. No distortion of lower symmetry was looked for, except any that an order of spins or orbitals brings, so the crystal may be unstable against one.", "The hull is built from a list of measured and predicted phases of these elements, in the same method. Most of those were relaxed by a learned potential and then loosely by DFT, which in a few left the potential's cell as it was.", "A label such as Zn1 counts that element's sites, in the structure's order.", "The formation energy is relative to hcp Zn, tetragonal In and F₂ molecules.", "Our list of phases has no other structure of this formula, so none was compared.", "The gap of a halide in r²SCAN is typically 25 to 35% too narrow, by our tests."], "structure": {"cell": {"a": 4.912, "b": 4.984, "c": 6.751, "alpha": 110.52, "beta": 101.36, "gamma": 95.63}, "sites": [["Zn", "1a", 0, 0, 0], ["Zn", "1a", 0.4452, 0.4657, 0.9308], ["In", "1a", 0.2564, 0.7707, 0.4523], ["In", "1a", 0.7116, 0.1981, 0.5235], ["F", "1a", 0.087, 0.0814, 0.7273], ["F", "1a", 0.2542, 0.3908, 0.1688], ["F", "1a", 0.3207, 0.4876, 0.6249], ["F", "1a", 0.3525, 0.8372, 0.0688], ["F", "1a", 0.6556, 0.1571, 0.9277], ["F", "1a", 0.8235, 0.5838, 0.8335], ["F", "1a", 0.8379, 0.5246, 0.4128], ["F", "1a", 0.9407, 0.9585, 0.2827]], "relaxed_in": "r²SCAN", "before_relaxation": {"source": "a calculated one from the Alexandria database", "space_group": "P1", "cell": {"a": 5.017, "b": 5.064, "c": 6.871, "alpha": 110.49, "beta": 101.06, "gamma": 95.47}, "sites": [["Zn", "1a", 0, 0, 0], ["Zn", "1a", 0.4463, 0.4659, 0.9291], ["In", "1a", 0.2549, 0.768, 0.4497], ["In", "1a", 0.7103, 0.1964, 0.5261], ["F", "1a", 0.0888, 0.0819, 0.7255], ["F", "1a", 0.2546, 0.3892, 0.1658], ["F", "1a", 0.3342, 0.4834, 0.6197], ["F", "1a", 0.3526, 0.837, 0.0695], ["F", "1a", 0.6542, 0.1512, 0.9193], ["F", "1a", 0.8254, 0.5844, 0.8374], ["F", "1a", 0.8438, 0.5226, 0.4174], ["F", "1a", 0.9407, 0.9565, 0.2834]]}}, "values": {"formation_energy_eV_per_atom": -2.491, "energy_above_hull_meV_per_atom": 54, "cohesive_energy_eV_per_atom": 3.72, "band_gap_eV": 3.0, "gap_is_direct": false, "least_direct_gap_eV": 3.29, "density_g_per_cm3": 5.7, "volume_Å3_per_atom": 12.44, "magnetic_order": "none", "dimensions_of_bonding": 3, "is_polar": true, "nearest_neighbours_Å": {"Zn–F": 1.9, "In–F": 2.1}, "neighbours": {"Zn1": "6 F at 1.98 to 2.13 Å [ZnF₆ octahedron, angles 83 to 98°]", "Zn2": "6 F at 1.90 to 2.28 Å [distorted ZnF₆ trigonal prism]", "In1": "6 F (5 at 2.13 to 2.32 and 1 at 2.84 Å) and 1 In at 2.77 Å [2 more F at 3.21 to 3.24 Å]", "In2": "6 F at 2.10 to 2.87 Å and 1 In at 2.77 Å [2 more F at 3.02 to 3.03 Å]", "F1": "2 Zn at 2.13 and 2.28 Å and 2 In at 2.32 Å", "F2 and F6": "2 Zn at 1.99 to 2.18 Å and 1 In at 2.17 to 2.21 Å", "F3": "1 Zn at 2.08 Å and 2 In at 2.13 and 2.57 Å", "F4 and F5": "2 Zn at 1.90 to 2.02 Å (131 to 154° apart) and 1 In at 2.84 to 2.87 Å", "F7": "2 In at 2.10 and 2.20 Å (132° apart)", "F8": "1 Zn at 2.06 Å and 2 In at 2.22 and 2.23 Å"}, "shortest_distances_of_other_pairs_Å": {"Zn–In": 3.2, "Zn–Zn": 3.25}, "lowest_mixture_of_other_formulas": [{"formula": "InF2", "space_group": "C2/c", "share_of_atoms": 0.5, "formation_energy_eV_per_atom": -2.498, "structure_is_from": "Alexandria"}, {"formula": "ZnF2", "space_group": "P4_2/mnm", "share_of_atoms": 0.5, "formation_energy_eV_per_atom": -2.591, "structure_is_from": "the Materials Project"}], "energy_above_that_mixture_meV_per_atom": 54}, "notes_on_the_results": {"notes": ["Through its 6 F, Zn1 shares edges with 1 Zn and 2 In, and corners with 3 Zn (Zn–F–Zn 112 to 154°) and 4 In. Through its 6 F, Zn2 shares a face with 1 In, edges with 1 Zn and 1 In, and corners with 3 Zn (Zn–F–Zn 112 to 154°) and 3 In. Through its 6 F, In1 shares edges with 2 Zn and 1 In, and corners with 4 Zn and 2 In (In–F–In 111 to 132°). Through its 6 F, In2 shares a face with 1 Zn, edges with 1 Zn and 1 In, and corners with 3 Zn and 2 In (In–F–In 111 to 132°).", "No moments survive from a start with parallel spins.", "The band gap is indirect, from the zone-boundary point k = (0.5, 0.5, −0.5) to the zone-boundary point k = (0.5, 0, 0). The least direct gap lies at the zone-boundary point k = (0.5, 0, 0). Here k is in the reciprocal axes of the conventional cell."]}, "run_times": {"relaxation_and_ground_state": ["The learned potential PET-MAD, first guess at the structure, which DFT may not use (12 atoms): 17 s on 4 vCPUs (AMD EPYC).", "r²SCAN single point (12 atoms, 72 k-points, spin-polarised): 23 s on 4 vCPUs (AMD EPYC).", "r²SCAN single point (12 atoms, 280 k-points): 11 s on 16 vCPUs (AMD EPYC).", "r²SCAN relaxation (12 atoms, 72 k-points, 6 steps): 11 s on 16 vCPUs (AMD EPYC).", "r²SCAN single point with band energies (12 atoms, 72 k-points, bands at 261 k-points): 14 s on 16 vCPUs (AMD EPYC).", "r²SCAN single point with band energies (12 atoms, 72 k-points, bands at 45 k-points): 20 s on 4 vCPUs (AMD EPYC).", "Together these used 14 vCPU-minutes."]}}